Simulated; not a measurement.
{"formula": "CaCd(OH)2Cl2", "space_group": "P3m1", "property": "effective masses", "method": {"name": "r²SCAN+rVV10 without spin–orbit coupling or phonons, as the bare bands' conductivity masses, averaged over each edge's carriers at 300 K", "program": "The DFT code and BoltzTraP2 26.3.1", "known_error": "We have no test on bands as narrow as its holes', whose masses depend strongly on the functional, and whose real carriers often hop as small polarons, while in our tests the electrons' masses of 12 semiconductors were 8% off HSE06's."}, "notes": ["A carrier's mass is the harmonic mean over directions.", "The distance to the next band is the least at one k-point, among the states within 0.1 eV of the edge.", "The remaining notes are on the crystal's structure and ground state.", "The gap in r²SCAN+rVV10 is typically 20 to 30% too narrow, by our tests."], "values": {"electron_mass_mₑ": 0.49, "electron_masses_by_direction_mₑ": {"in the ab plane": 0.42, "along c": 0.71}, "electron_density_of_states_mass_mₑ": 0.48, "effective_density_of_conduction_states_at_300_K_per_cm3": 8.4e+18, "conduction_bottom_at": "Γ", "distance_to_the_next_conduction_band_eV": 2.65, "hole_mass_mₑ": 3.3, "hole_masses_by_direction_mₑ": {"in the ab plane": 2.5, "along c": 8.2}, "hole_density_of_states_mass_mₑ": 12, "effective_density_of_valence_states_at_300_K_per_cm3": 1.1e+21, "valence_top_at": "A", "distance_to_the_next_valence_band_eV": 0.0}, "structure": {"cell": {"a": 3.761, "c": 9.864}, "sites": [["Ca", "1a", 0, 0, 0], ["Cd", "1b", "1/3", "2/3", 0.496], ["O", "1c", "2/3", "1/3", 0.0742], ["O", "1c", "2/3", "1/3", 0.5658], ["H", "1c", "2/3", "1/3", 0.1723], ["H", "1c", "2/3", "1/3", 0.6641], ["Cl", "1a", 0, 0, 0.3235], ["Cl", "1b", "1/3", "2/3", 0.8177]], "relaxed_in": "r²SCAN+rVV10", "starting_structure": "a calculated one from the Open Quantum Materials Database"}, "ground_state": {"method": "r²SCAN+rVV10", "program": "dft", "energy_above_hull_meV_per_atom": 5, "magnetic_order": "none"}, "notes_on_the_results": {"notes": ["Two bands meet at the valence top, to within 5 meV."]}, "run_times": {"this_property": ["r²SCAN+rVV10 single point with band energies, 3 runs (8 atoms, 72 k-points): from 9 s (bands at 1 k-point) to 11 s (bands at 75 k-points) on 4 vCPUs (Intel Xeon), summing to 30 s.", "r²SCAN+rVV10 single point with band energies, 3 runs (8 atoms, 72 k-points): from 4 s (bands at 254 k-points) to 11 s (bands at 320 k-points) on 16 vCPUs, summing to 19 s.", "BoltzTraP2, band interpolation and Boltzmann transport (8 atoms, 5 bands, 365 irreducible k-points): 10 s on 4 vCPUs (Intel Xeon).", "Together these used 7.7 vCPU-minutes."]}}